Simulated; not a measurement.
{"formula": "VCu2Zn3", "space_group": "P4/mmm", "property": "plasma frequency and Fermi velocity", "method": {"name": "r²SCAN", "program": "The DFT code and BoltzTraP2 26.3.1", "known_error": "In our tests on 28 metals, its plasma frequencies missed the measured ones by 13% in the median and were mostly too high, most of all in the magnets Fe and FeSn, at 1.7 and 2.6 times the measured."}, "notes": ["BoltzTraP2 interpolated the bands from 140 irreducible k-points. The sums over the Fermi surface are at 300 K, without spin–orbit coupling. The plasma frequency is Drude's, unscreened. All electrons are taken to have one mean free path λ, which isn't calculated. Correlations that make electrons heavier are left out.", "These are the figures of the magnetic order that is given, and can change much with that order."], "caution": "The crystal's structure or ground state is in some doubt; see the notes after the results.", "structure": {"cell": {"a": 2.675, "c": 10.84}, "sites": [["V", "1a", 0, 0, 0], ["Cu", "2g", 0, 0, 0.3414], ["Zn", "1d", 0.5, 0.5, 0.5], ["Zn", "2h", 0.5, 0.5, 0.181]], "relaxed_in": "r²SCAN", "starting_structure": "a calculated one from the Alexandria database"}, "values": {"plasma_frequency_eV": 5.06, "rms_fermi_velocity_1e5_m_per_s": 7.41, "resistivity_times_mean_free_path_1e-16_ohm_m2": 15.2, "lowest_plasma_frequency_eV": 2.87, "highest_plasma_frequency_eV": 5.85, "resistivity_times_mean_free_path_along_best_axis_1e-16_ohm_m2": 11.4, "resistivity_times_mean_free_path_along_worst_axis_1e-16_ohm_m2": 43.7}, "ground_state": {"method": "r²SCAN", "program": "dft", "energy_above_hull_meV_per_atom": 0, "magnetic_order": "antiferromagnetic"}, "notes_on_the_results": {"notes": ["The plasma frequency is 5.85 eV in the ab plane and 2.87 along c, with a root mean square of 5.06. On their own k-mesh, these sums have 0.23 states per eV and atom at the Fermi level.", "The resistivity times λ is 11.4 × 10⁻¹⁶ Ω m² in the ab plane and 43.7 along c, with a harmonic mean of 15.2.", "The remaining notes are on the crystal's structure and ground state.", "Only some starts reach its moments, and DFT often gives such a metal moments that the real one lacks, so this one's may not be real."]}, "run_times": {"this_property": ["r²SCAN single point with band energies, 3 runs (12 atoms, 588 k-points, spin-polarised): from 13 s (bands at 56 k-points) to 19 s (bands at 320 k-points) on 16 vCPUs (AMD EPYC), summing to 51 s.", "BoltzTraP2, band interpolation and Boltzmann transport, 2 runs (12 atoms, 12 bands): 8 s (56 irreducible k-points) and 9 s (140 irreducible k-points) on 4 vCPUs (AMD EPYC).", "Together these used 15 vCPU-minutes."]}}